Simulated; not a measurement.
{"fragment": "SiH2I", "formula": "SiH2I", "face": "PtSi(011)", "about": "Part of a network of reactions for the thermal atomic layer deposition of PtSi on itself. The slab was cut from the crystal at rev-vdW-DF2's lattice (a = 5.657, b = 3.626, c = 5.967 Å), and is 8.2 Å thick, with its lowest 50% of atoms held and Si outermost. In rev-vdW-DF2 it had the lowest surface energy of 37 endings of 9 low-index faces that aren't polar, each in its smallest cell, at chemical potentials midway between those of the film's equilibria with its two neighbouring solids. In rev-vdW-DF2's tests of this slab with Cl, CO and an adatom, a finer k-mesh than the energies' moved an energy of adsorption by up to 0.02 eV (1.4%), and more held layers by 0.11 eV (9.7%), where the percentages are of those energies' mean size.", "method": "Plane-wave PAW DFT. rev-vdW-DF2 made the structures and vibrations, from starts that learned potentials proposed, and r²SCAN+rVV10, optB88-vdW and RPBE are single points on those structures. optB88-vdW is close kin to rev-vdW-DF2, so their agreement shows little, and RPBE has no dispersion, so it binds large fragments too weakly. A star marks what is adsorbed. Each fragment is alone in its cell on a clean face, where a film that grows is crowded and rough. Energies are electronic, with no zero-point energy unless they say so. The slab is Pt48Si48, with its lowest 48 atoms held, in a cell of 1.58 nm² by 25 Å, with a dipole correction. Its k-mesh is 2×2 shifted for structures and 2×2 shifted for energies, which are extrapolated from a Gaussian smearing of 0.2 eV. Each energy had a search for lower electronic states. rev-vdW-DF2's also tested for a magnet, and the other methods have spin only where it found one. Free molecules and solids were relaxed in rev-vdW-DF2 too, in cells and meshes of their own, and each method has one cutoff for them and the slab. Atoms count as bonded within 1.22 times the sum of their covalent radii plus 0.1 Å, and hollows of different stacking aren't told apart. Wavenumbers are with the slab held still, so by the reduced mass the stretch of a bond to one of its atoms is too low, by up to about half where that atom is much the lighter.", "search": "The learned potential PET-MAD relaxed 40 starts, which were made by docking it at random sites. It then tried 16 changes to the lowest. Another learned potential relaxed 96 more starts. DFT relaxed 5 of the proposed structures.", "known_errors": ["Against 9 binding energies of H, O and small molecules on Ru, Rh and Ir, derived from measurements, the mean absolute error was 0.33 eV (29% of the mean size) in rev-vdW-DF2, 0.49 (43%) in r²SCAN+rVV10, 0.33 (29%) in optB88-vdW and 0.29 (25%) in RPBE. In rev-vdW-DF2, all of them were too strong. RPBE's error is mostly that of NH₃ and two alkanes, which it binds too weakly or not at all. In rev-vdW-DF2, 7 differences between them of over 0.2 eV (0.61 on average) were 25% off, and 100% had the right sign. So rev-vdW-DF2 missed our pass mark (0.2 eV and 25%, with differences under 50% off and 85% right in sign). Trends between faces are barely tested. No measured case had a halogen, a precursor or a large ligand, or was on Mo or a compound.", "A random 75 early fragments were searched again, about three times as hard and from another seed. In rev-vdW-DF2 that found a state over 0.1 eV lower (3% of a mean formation energy) in 6 of them, by at most 0.8 eV. The larger ones among them had had about 50 to 65 starts on PET-MAD, where later ones have 112."], "first_starts_that_became_something_else_on_PET-MAD": {"SiH2* + I*": 7}, "formation_energy_eV": {"reaction": "SiH4(g) + HI(g) → SiH2I* + 1.5 H2(g)", "rev-vdW-DF2": -1.79, "r²SCAN+rVV10": -1.99, "optB88-vdW": -1.82, "RPBE": -1.23, "range": "0.76 eV, 45% of their mean size (0.20 eV without RPBE)", "signs": "agree"}, "in_rev-vdW-DF2": {"bonded": "Si to 1 Si", "bonds_to_the_slab_Å": {"Si1–Si(s)": [2.34]}, "own_bonds_Å": {"Si1–H2": 1.49, "Si1–H3": 1.49, "Si1–I4": 2.51}, "bader_charge_e": 0.02, "bader_charges_e": {"Si1": 1.71, "H2": -0.62, "H3": -0.62, "I4": -0.44}, "work_function_eV": {"clean": 5.07, "with_it": 4.83}, "largest_move_of_a_slab_atom_Å": 0.09, "wavenumbers_cm-1": "17 23 63 70 278 319 428 583 674 886 2144 2169", "poses_and_their_eV_above_it_on_the_structures_mesh": [["Si to 1 Si", 0.0], ["Si to 1 Si", 0.06]], "structure_Å": "Si1 0.00 0.00 2.18; H2 0.07 1.21 3.06; H3 1.13 -0.92 2.47; I4 -2.07 -1.21 2.93; Si(s) -0.29 0.49 -0.09"}, "run_times": ["a search for a fragment's poses with the learned potential PET-MAD (100 atoms): 241 s on 16 vCPUs (AMD EPYC).", "relaxations with a learned potential, and not DFT (100 atoms): 12 s on one shared H100.", "rev-vdW-DF2 relaxation of a slab, 6 runs (96 to 100 atoms): 43 to 205 s each on 16 vCPUs (AMD EPYC, Intel Xeon).", "rev-vdW-DF2 single point on a slab, with a search for lower electronic states, 3 runs (96 to 100 atoms): 25 to 463 s each on 16 vCPUs (AMD EPYC).", "r²SCAN+rVV10 single point on a slab, with a search for lower electronic states, 2 runs (96 to 100 atoms): 137 to 221 s each on 16 vCPUs (AMD EPYC, Intel Xeon).", "optB88-vdW single point on a slab, with a search for lower electronic states, 2 runs (96 to 100 atoms): 42 to 60 s each on 16 vCPUs (AMD EPYC).", "RPBE single point on a slab, with a search for lower electronic states, 2 runs (96 to 100 atoms): 25 to 130 s each on 16 vCPUs (AMD EPYC, Intel Xeon).", "rev-vdW-DF2 force constants of an adsorbate by finite differences in the DFT code (100 atoms): 1,214 s on 16 vCPUs (Intel Xeon)."]}